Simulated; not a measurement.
{"subject": "InGaZnO₄ with H on 6.25% of the O sites (3.1×10²¹ cm⁻³)", "series": ["Dopants on 6.25% of the O sites of InGaZnO₄ (3.1×10²¹ cm⁻³)", "H on O in InGaZnO₄"], "host": {"name": "InGaZnO₄", "space_group": "R3m", "conventional_vectors_ang": {"a": [-1.655, 2.867, 0.0], "b": [3.311, 0.0, 0.0], "c": [0.0, 0.0, -25.765]}, "about": "Its lattice was relaxed beforehand in our DFT code, with r²SCAN. It's a crystal with its Ga and Zn in separate layers. Real IGZO has those mixed, and in transistors is mostly amorphous.", "conduction_edge_at": "Γ", "valence_edge_at": "0.33 of the way from Γ to Z"}, "cell": {"about": "One neutral dopant in a periodic cell with the undoped lattice, so the dopants form an ordered array, all of them substitutional, with no pairs, clusters or compensating defects. It doesn't show whether so much can be dissolved, or how much of it would be active in a real sample. In particular, one neutral dopant can't form a negative DX centre by taking another's electron.", "formula": "Zn4In4Ga4O15H", "nearest_dopants_apart_ang": 6.6, "vectors_ang": [[-3.311, 5.734, 0.0], [6.621, 0.0, 0.0], [0.0, -3.823, -8.588]]}, "structure": {"method": "r²SCAN in VASP 6.6.1 (our patched build), on a k-mesh of 4×4×4, shifted off Γ, with our own optimiser. PBEsol first relaxed 14 starts with no symmetry in a cell of 63 atoms: the dopant on each of the 4 distinct sites, and on the best one or two, with its neighbours moved out or in, with a bond broken in either of two ways, and shaken. r²SCAN then relaxed the lowest few there, each with the symmetry that it nearly had, and the best once more with no symmetry and a bond stretched. The lowest, and up to three others that might be lower at this concentration, were then relaxed in this cell. A form with less symmetry is taken only if it's lower by about 0.03 eV. In r²SCAN, a dopant whose valence differs from the replaced atom's began with a moment, and unless one is given lost it, or was lower without it. A hybrid's own relaxation, which wasn't run, might trap a carrier that this leaves free.", "site": "O 3a, beside 1 Ga and 3 Zn", "point_group": "3m", "keeps_the_site's_symmetry": true, "dopant's_move_ang": 0.36, "bonds_ang": ["Zn 1.889", "Zn 1.889", "Zn 1.889", "Ga 2.612"], "the_replaced_atom's_bonds_ang": ["Ga 1.971", "Zn 1.993", "Zn 1.993", "Zn 1.993"], "atoms_near_the_dopant_ang": ["H 0.000 0.000 0.000", "Zn -1.628 0.940 -0.182", "Zn 1.628 0.940 -0.182", "Zn 0.000 -1.880 -0.182", "Ga 0.000 0.000 2.612", "O -1.570 0.906 2.165", "O 1.570 0.906 2.165", "O 0.000 -1.813 2.165", "O -1.619 0.935 -2.144", "O 1.619 0.935 -2.144", "O 0.000 -1.869 -2.144", "In 0.000 0.000 -3.296"]}, "lattice_strain": {"method": "r²SCAN in VASP 6.6.1 (our patched build): the doped cell's stress, less the undoped cell's and corrected for the plane waves' cutoff and the forces left on its atoms, over the host's stiffness. This is the strain that would free the cell, to first order, averaged over the dopant's orientations. It includes the free carriers' own effect. The bands below are at the undoped lattice, and the gap's further change is the undoped host's under this strain, in r²SCAN.", "known_error": "Against measured lattices, for 17 dopants in Si, Ge, diamond, GaAs, GaSb and two oxides, the median error in the strain over the dopants' density was 0.25 Å³, or 9%, with every sign right, which passed our check. In those oxides, Nb's in SrTiO₃ was 1% too large, and Sn's in In₂O₃ 37% too small. It has no layered host.", "mean_linear_strain_percent": 0.301, "by_axis_percent": {"across c": -0.073, "along c": 1.051}, "linear_strain_over_the_dopants'_density_ang3": 0.98, "gap's_further_change_eV": -0.054}, "bands": {"method": "Each method is a self-consistent run in VASP 6.6.1 (our patched build) on the structure above, with a Gaussian smearing of 0.08 eV and no spin–orbit coupling. Our own script unfolds its orbitals by projecting them on the host's Bloch states. A doped cell's band edge is where most of the weight of the host's edge state has gone, so the dopant's own states may lie in the gap beyond it. Where the dopant splits degenerate states, an edge or valley is the mean of those that fold onto one k-point of the cell. Changes are from the same cell with no dopant, and an edge's own shift is against the mean potential at the cores of the host's atoms beyond the dopant's neighbours. A share on an atom is that of the weight within all the atoms' spheres. Carriers count as free where over half of their orbital (or 35%, if that gives a whole number of them) lies on the host's few states nearest the edge, or nearly all on its nearest dozen, and the edge itself holds some. Two filled orbitals that share one such state evenly count as one. The plane waves reach 430 eV, with the PAW files Ga_d_GW, H_GW, In_d_GW, O_GW and Zn_GW. The undoped host's Fermi surface for that many carriers comes from fine k-meshes of its primitive cell, in the same method, at 0 K, and gives the rigid bands' values. The unfolded band's shift and slope at 2 pairs of k-points then give the values with the dopant, and those with the same carriers in a uniform background in its place. Those points lie away from the array's Bragg planes, on HSE06's surface for the nearest of 0.5, 1, 2 or 3 carriers in the cell. An ordered array also slows an orbital just by mixing in the host's states that it folds nearby, as a random alloy wouldn't. So the slope is divided by that which the same mixture of up to 14 of the nearest would have in the rigid bands. The Fermi level and the edges keep the array's repulsion between those states, except among nearly level ones, whose mean is taken. The optical mass is ne²/ε₀ωp², with ωp unscreened, so a measured plasma edge lies lower by about √ε∞. It has no enhancement by phonons. None of these functionals has the carriers' dynamical screening, which narrows a real doped crystal's gap, and only the hybrid has part of their exchange. The absorption edge is the lowest vertical transition that the carriers don't block, whether or not it's allowed, with no excitons or band tails. The band that holds no carriers is taken to shift as its edge does. The array folds host states near the conduction edge onto each other, and the dopant's self-consistent potential mixes them. The scattering potential is the root-mean-square matrix element between those that first become nearly level, about 2.69 eV from the edge and 1.12 Å⁻¹ apart, times the cell's volume. Where a second band is nearly level at the same wavevector, the mean includes the element with it too, which may be zero by symmetry. In the Born approximation the rate of scattering between them goes as its square. It isn't a mobility, and says nothing of scattering between other states. It's left out where the dopant mixes them strongly with further levels. Levels are from the doped cell's valence edge, and their ranges are over the k-points that were run. The dopant's own are the states with over a quarter of their weight on it, within the energies that were looked at.", "known_error": "The masses missed our check against measured plasma energies: for 10 pairs of host and dopant, HSE06's median error was 32%, and the meta-GGAs' 19 to 34%. In HSE06, Mo in In₂O₃ got no mass, and counts as a miss. P in Ge was within 1%, Sn in In₂O₃ about 10% too light, C in GaAs 45% too heavy, and Nb in SrTiO₃ 65% too light. Two labs' masses for Al in ZnO themselves differ by a factor of 1.8. The rise of the absorption edge, or of the Fermi level over the valence edge, missed our check: for 10 donors in oxides and GaN, HSE06's was always above the measured one, by a median of 0.24 eV, or 82%, and the meta-GGAs' by 0.23 to 0.29 eV. It had the right order in 39 of the 41 pairs of one lab's samples that differ by over 0.05 eV. The gap's narrowing by carriers missed our check: for Si in β-Ga₂O₃ and Zn in GaAs, HSE06 gave only about 12% of that inferred from measurements, and the meta-GGAs about 5%. In our tests on F in ZnO and Al in Si, a cutoff of 620 eV with finer grids moved the meta-GGAs' change of gap, Fermi level and mass by at most 1%. For Al in 54 atoms of Si, a finer k-mesh moved HSE06's by 3%, 1% and under 1%. The array's shape matters. For 147 dopants in two shapes of cell, scaled to one concentration, r²SCAN's change of gap differed by a median of 0.012 eV (28% of it), and for one in ten by over 0.04 eV, or more than its own size. Between two shapes of cell, for 120 donors and acceptors in r²SCAN, the dopant's effect on the Fermi level differed by a median of 0.006 eV (2% of its depth), and for one in ten by over 0.04 eV (9%). Its effect on the mass differed by under 4% of the mass for nine in ten. ", "HSE06, a screened hybrid": {"k_mesh": "3×3×3, through Γ", "spin": "It was run without spin.", "outcome": "Each dopant gives 1 free electron to the host's conduction band, or 3.1×10²¹ cm⁻³.", "undoped_gap_eV": 2.996, "gap_change_eV": 0.348, "conduction_edge": {"shift_eV": 0.097, "weight_kept_percent": 86, "on_the_dopant_percent": 4.0}, "valence_edge": {"shift_eV": -0.251, "weight_kept_percent": 53, "on_the_dopant_percent": 0.0, "split_between": [{"shift_eV": -0.942, "weight_percent": 9}, {"shift_eV": -0.251, "weight_percent": 52}]}, "free_electrons": {"with_the_dopant": {"fermi_level_above_the_conduction_edge_eV": 1.552, "fermi_level_above_the_valence_edge_eV": 4.896, "absorption_edge's_rise_eV": 1.902, "optical_mass_in_electron_masses": 0.756, "unscreened_plasma_energy_eV": 2.37}, "undoped_in_a_uniform_background": {"gap_change_eV": -0.244, "fermi_level_above_the_conduction_edge_eV": 2.116, "absorption_edge's_rise_eV": 1.874, "optical_mass_in_electron_masses": 0.607, "unscreened_plasma_energy_eV": 2.64}, "undoped_with_rigid_bands": {"fermi_level_above_the_conduction_edge_eV": 2.006, "absorption_edge's_rise_eV": 2.008, "optical_mass_in_electron_masses": 0.634, "optical_mass_by_axis": {"across c": 0.532}, "unscreened_plasma_energy_eV": 2.58, "states_at_the_fermi_level_per_eV_cm3": 3.2e+21}}, "band_at_the_fermi_surface": {"slope_over_the_undoped_band's": 0.84, "at_each_pair_of_k_points": [0.84, 0.84], "with_only_the_seven_nearest_put_down_to_the_array": 0.82, "with_the_array's_own_slowing": 0.73, "weight_kept_percent": 74, "on_the_dopant_percent": 1.2, "mostly_in_its_shell": "s", "on_the_replaced_atom_when_undoped_percent": 2.5}, "scattering_potential_for_electrons_eV_ang3": 140.0, "impurity_bands_in_the_gap": [{"mean_eV": 0.15, "range_eV": [0.0, 0.2], "filled_percent": 100, "on_the_dopant_percent": 9, "on_its_neighbours_percent": 18, "can_hold_electrons": 2}], "energies_looked_at_eV": [-1.1, 6.8], "notes": ["The dopant's effect on the Fermi level's depth is uncertain. Against the uniform background it's -0.56 eV by the sampled k-points, but -0.49 eV by the two cells' own k-meshes, of a depth of 1.55 eV."]}, "r²SCAN, a meta-GGA": {"k_mesh": "6×6×6, shifted off Γ", "spin": "It was run without spin.", "outcome": "Each dopant gives 1 free electron to the host's conduction band, or 3.1×10²¹ cm⁻³.", "undoped_gap_eV": 1.748, "gap_change_eV": 0.66, "conduction_edge": {"shift_eV": 0.36, "weight_kept_percent": 84, "on_the_dopant_percent": 4.4}, "valence_edge": {"shift_eV": -0.3, "weight_kept_percent": 57, "on_the_dopant_percent": 0.0, "split_between": [{"shift_eV": -0.3, "weight_percent": 57}, {"shift_eV": 5.552, "weight_percent": 7}]}, "free_electrons": {"with_the_dopant": {"fermi_level_above_the_conduction_edge_eV": 1.414, "fermi_level_above_the_valence_edge_eV": 3.822, "absorption_edge's_rise_eV": 2.076, "optical_mass_in_electron_masses": 0.831, "unscreened_plasma_energy_eV": 2.26}, "undoped_in_a_uniform_background": {"gap_change_eV": -0.003, "fermi_level_above_the_conduction_edge_eV": 1.997, "absorption_edge's_rise_eV": 1.996, "optical_mass_in_electron_masses": 0.653, "unscreened_plasma_energy_eV": 2.55}, "undoped_with_rigid_bands": {"fermi_level_above_the_conduction_edge_eV": 1.979, "absorption_edge's_rise_eV": 1.981, "optical_mass_in_electron_masses": 0.655, "optical_mass_by_axis": {"across c": 0.56}, "unscreened_plasma_energy_eV": 2.54, "states_at_the_fermi_level_per_eV_cm3": 3.4e+21}}, "band_at_the_fermi_surface": {"slope_over_the_undoped_band's": 0.79, "at_each_pair_of_k_points": [0.79, 0.79], "with_only_the_seven_nearest_put_down_to_the_array": 0.77, "with_the_array's_own_slowing": 0.68, "weight_kept_percent": 73, "on_the_dopant_percent": 1.2, "mostly_in_its_shell": "s", "on_the_replaced_atom_when_undoped_percent": 2.6}, "scattering_potential_for_electrons_eV_ang3": 140.0, "impurity_bands_in_the_gap": [{"mean_eV": 0.06, "range_eV": [-0.03, 0.16], "filled_percent": 100, "on_the_dopant_percent": 6, "on_its_neighbours_percent": 20, "can_hold_electrons": 2}], "energies_looked_at_eV": [-1.1, 5.9], "notes": ["The dopant's effect on the Fermi level's depth is uncertain. Against the uniform background it's -0.58 eV by the sampled k-points, but -0.53 eV by the two cells' own k-meshes, of a depth of 1.41 eV."]}, "TASK, a meta-GGA made for band gaps": {"k_mesh": "6×6×6, shifted off Γ", "spin": "It was run without spin.", "outcome": "Each dopant gives 1 free electron to the host's conduction band, or 3.1×10²¹ cm⁻³.", "undoped_gap_eV": 2.669, "gap_change_eV": 0.507, "conduction_edge": {"shift_eV": 0.185, "weight_kept_percent": 87, "on_the_dopant_percent": 3.5}, "valence_edge": {"shift_eV": -0.322, "weight_kept_percent": 58, "on_the_dopant_percent": 0.0, "split_between": [{"shift_eV": -0.322, "weight_percent": 58}, {"shift_eV": 6.366, "weight_percent": 8}]}, "free_electrons": {"with_the_dopant": {"fermi_level_above_the_conduction_edge_eV": 1.409, "fermi_level_above_the_valence_edge_eV": 4.585, "absorption_edge's_rise_eV": 1.918, "optical_mass_in_electron_masses": 0.828, "unscreened_plasma_energy_eV": 2.26}, "undoped_in_a_uniform_background": {"gap_change_eV": -0.074, "fermi_level_above_the_conduction_edge_eV": 1.933, "absorption_edge's_rise_eV": 1.862, "optical_mass_in_electron_masses": 0.646, "unscreened_plasma_energy_eV": 2.56}, "undoped_with_rigid_bands": {"fermi_level_above_the_conduction_edge_eV": 1.899, "absorption_edge's_rise_eV": 1.901, "optical_mass_in_electron_masses": 0.652, "optical_mass_by_axis": {"across c": 0.548}, "unscreened_plasma_energy_eV": 2.55, "states_at_the_fermi_level_per_eV_cm3": 3.3e+21}}, "band_at_the_fermi_surface": {"slope_over_the_undoped_band's": 0.79, "at_each_pair_of_k_points": [0.79, 0.79], "with_only_the_seven_nearest_put_down_to_the_array": 0.77, "with_the_array's_own_slowing": 0.68, "weight_kept_percent": 73, "on_the_dopant_percent": 1.1, "mostly_in_its_shell": "s", "on_the_replaced_atom_when_undoped_percent": 2.4}, "scattering_potential_for_electrons_eV_ang3": 140.0, "notes": ["The dopant's effect on the Fermi level's depth is uncertain. Against the uniform background it's -0.52 eV by the sampled k-points, but -0.47 eV by the two cells' own k-meshes, of a depth of 1.41 eV."]}, "LAK, a meta-GGA made for gaps and bonding": {"k_mesh": "6×6×6, shifted off Γ", "spin": "It was run without spin.", "outcome": "Each dopant gives 1 free electron to the host's conduction band, or 3.1×10²¹ cm⁻³.", "undoped_gap_eV": 1.981, "gap_change_eV": 0.651, "conduction_edge": {"shift_eV": 0.344, "weight_kept_percent": 86, "on_the_dopant_percent": 4.0}, "valence_edge": {"shift_eV": -0.306, "weight_kept_percent": 58, "on_the_dopant_percent": 0.0, "split_between": [{"shift_eV": -0.306, "weight_percent": 57}, {"shift_eV": 5.81, "weight_percent": 8}]}, "free_electrons": {"with_the_dopant": {"fermi_level_above_the_conduction_edge_eV": 1.415, "fermi_level_above_the_valence_edge_eV": 4.046, "absorption_edge's_rise_eV": 2.068, "optical_mass_in_electron_masses": 0.818, "unscreened_plasma_energy_eV": 2.27}, "undoped_in_a_uniform_background": {"gap_change_eV": 0.034, "fermi_level_above_the_conduction_edge_eV": 1.961, "absorption_edge's_rise_eV": 1.998, "optical_mass_in_electron_masses": 0.641, "unscreened_plasma_energy_eV": 2.57}, "undoped_with_rigid_bands": {"fermi_level_above_the_conduction_edge_eV": 1.952, "absorption_edge's_rise_eV": 1.954, "optical_mass_in_electron_masses": 0.642, "optical_mass_by_axis": {"across c": 0.554}, "unscreened_plasma_energy_eV": 2.57, "states_at_the_fermi_level_per_eV_cm3": 3.4e+21}}, "band_at_the_fermi_surface": {"slope_over_the_undoped_band's": 0.79, "at_each_pair_of_k_points": [0.78, 0.79], "with_only_the_seven_nearest_put_down_to_the_array": 0.76, "with_the_array's_own_slowing": 0.68, "weight_kept_percent": 73, "on_the_dopant_percent": 1.2, "mostly_in_its_shell": "s", "on_the_replaced_atom_when_undoped_percent": 2.6}, "scattering_potential_for_electrons_eV_ang3": 140.0, "notes": ["The dopant's effect on the Fermi level's depth is uncertain. Against the uniform background it's -0.55 eV by the sampled k-points, but -0.48 eV by the two cells' own k-meshes, of a depth of 1.41 eV."]}}, "run_times": ["PBEsol relaxation of a doped cell in VASP, 14 runs (63 atoms): 305 to 868 s each on 8 vCPUs (AMD EPYC, Intel Xeon).", "r²SCAN relaxation of a doped cell in VASP, 8 runs (63 atoms): 1,024 to 4,746 s each on 32 vCPUs (AMD EPYC, Intel Xeon).", "r²SCAN relaxation of a doped cell in VASP (28 atoms): 1,153 s on 8 vCPUs (AMD EPYC).", "r²SCAN bands of the doped cell in VASP (28 atoms): 570 s on 16 vCPUs (AMD EPYC).", "r²SCAN stress of the doped cell in VASP (28 atoms): 681 s on 16 vCPUs (AMD EPYC).", "r²SCAN stress of the undoped cell in VASP (28 atoms): 1,023 s on 16 vCPUs (AMD EPYC).", "r²SCAN bands of the undoped cell in VASP (28 atoms): 681 s on 16 vCPUs (AMD EPYC).", "r²SCAN bands of the undoped cell with carriers in a uniform background in VASP (28 atoms): 618 s on 16 vCPUs (AMD EPYC).", "TASK bands of the doped cell in VASP (28 atoms): 559 s on 16 vCPUs (Intel Xeon).", "TASK bands of the undoped cell in VASP (28 atoms): 800 s on 16 vCPUs (Intel Xeon).", "TASK bands of the undoped cell with carriers in a uniform background in VASP (28 atoms): 610 s on 16 vCPUs (AMD EPYC).", "LAK bands of the doped cell in VASP (28 atoms): 443 s on 16 vCPUs (AMD EPYC).", "LAK bands of the undoped cell in VASP (28 atoms): 643 s on 16 vCPUs (AMD EPYC).", "LAK bands of the undoped cell with carriers in a uniform background in VASP (28 atoms): 654 s on 16 vCPUs (AMD EPYC).", "HSE06 bands of the doped cell in VASP (28 atoms): 1,733 s on 32 vCPUs (AMD EPYC).", "HSE06 bands of the undoped cell in VASP (28 atoms): 2,366 s on 32 vCPUs (AMD EPYC).", "HSE06 bands of the undoped cell with carriers in a uniform background in VASP (28 atoms): 2,464 s on 32 vCPUs (AMD EPYC)."]}